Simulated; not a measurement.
{"formula": "UNiAl", "space_group": "P-62m", "property": "surface energy and work function", "of": {"face": "(1 0 -1 0)", "terminations": ["UNiAl, with Al at 1.36 Å beneath it as cut", "Al, with Ni at 0.61 Å beneath it as cut"]}, "method": {"name": "r²SCAN on a slab", "program": "dft", "known_error": "In our r²SCAN tests on four faces of Fe and Ni, work functions were 0.25 to 1.0 eV too low, and Fe's mean surface energy matched measurement; other magnets' are untested."}, "notes": ["The slab was started in the crystal's magnetic order, and no other was tried at the face.", "Its f electrons can settle in other orbitals than the crystal's, which isn't checked directly. In our tests that moved a metal's surface energy by about 0.1 J/m², and made an oxide's far too high.", "The surface stress is rough: in our test on one face of a metal, it went from 0.8 to 1.9 N/m with the mesh and the thickness.", "The moments are sizes, for each element's outermost atoms, however deep those lie. Each is within a sphere whose radius is about 0.4 of its atom's shortest bond, so a change in that bond at the face changes the value by that alone.", "The slab's two sides differ, so its energy and stress are their means, and any pair of numbers is in the order of the terminations.", "The slab is bare and stoichiometric. A learned potential (PET-OMat) chose its cut and starting positions, from which r²SCAN relaxed it, with its middle held. A reconstruction may have been missed, and no other thickness was tried.", "The values leave out spin–orbit coupling.", "The remaining notes are on the crystal's structure and ground state.", "A partly filled 5f shell has several states in r²SCAN, and a calculation can end in one that is up to 0.1 eV per atom above the lowest, with another gap and another ranking of the magnetic orders. In our tests, r²SCAN's volumes for metals with moments on uranium ran from 4% too small to 7% too large.", "DFT can miss strong correlation in the 5f bands of uranium, so the real states at the Fermi level may be quite different.", "r²SCAN can give a metal moments that are too large, or that the real one lacks, and can choose the wrong order."], "caution": "Some of these results are doubtful; see the notes after them.", "values": {"mean_surface_energy_J_per_m2": 1.69, "work_function_eV": [3.19, 4.04], "mean_tensile_surface_stress_averaged_over_directions_N_per_m": 1.1, "outer_atoms_move_out_from_slab_middle_A": [{"Al": 0.01, "U": 0.03, "Ni": -0.35}, {"Al": -0.01}], "moment_within_spheres_of_topmost_atoms_μB": [{"U": 2.47}, {"U": 2.34}], "their_moment_within_spheres_in_the_crystal_μB": [{"U": 1.95}, {"U": 1.86}]}, "structure": {"cell": {"a": 6.767, "c": 3.985}, "sites": [["U", "3f", 0.4289, 0, 0], ["Ni", "1a", 0, 0, 0], ["Ni", "2d", "1/3", "2/3", 0.5], ["Al", "3g", 0.7688, 0, 0.5]], "relaxed_in": "r²SCAN", "starting_structure": "a calculated one from the Materials Project", "slab": {"atoms": 36, "thickness_A": 11.7, "surface_cell": {"a": 7.85, "b": 7.85, "gamma": 61.0}}}, "ground_state": {"method": "r²SCAN", "program": "dft", "energy_above_hull_meV_per_atom": 77, "magnetic_order": "antiferromagnetic"}, "notes_on_the_results": {"notes": ["Those differ slightly, which adds to the error of any difference between the runs, and can by itself fail a check.", "The cut breaks 14.8 U–Al (3.21 Å), 11.1 Ni–Al (2.54 to 2.68 Å), 11.1 U–Ni (2.83 to 2.92 Å), 7.4 Al–Al (2.70 to 2.72 Å) and 7.4 U–U (3.48 to 3.49 Å) bonds per nm², for the two new faces together.", "Another cut of this face gives 1.64 J/m², as the mean of its two sides.", "The remaining notes are on the crystal's structure and ground state.", "The ground state's moments on uranium are the spins alone, without the orbital moments that spin–orbit coupling brings. The real moments on uranium, and their order, may be quite different, and in many such metals they vanish.", "In its magnetic order, a distortion strains the crystal by up to 0.2% and shifts atoms by up to 0.01 Å, which is averaged out in the structure that is given.", "Spin–orbit coupling takes the ground state's density of states at the Fermi level from 0.52 to 0.71 per eV per atom. So large a change may come from a sharp peak, and is then unreliable."]}, "run_times": {"this_property": ["The learned potential PET-OMat, first guess at the structure, which DFT may not use (18 atoms): 10 s on 4 vCPUs (AMD EPYC).", "The learned potential PET-OMat, screening and relaxations of candidate slabs, 4 runs: from 37 s (at most 96 atoms, 1 face) to 2.8 min (at most 96 atoms, 9 faces) on 16 vCPUs (AMD EPYC), summing to 6.3 min.", "r²SCAN relaxation in a fixed cell, with its SCF unconverged, 3 runs (spin-polarised, cell with vacuum): from 22 min (36 atoms, 25 k-points) to 1.9 h (54 atoms, 24 k-points) on 16 vCPUs (Intel Xeon), summing to 3.2 h.", "r²SCAN relaxation in a fixed cell (36 atoms, 25 k-points, spin-polarised, cell with vacuum, 9 steps): 4.6 h on 32 vCPUs (Intel Xeon).", "r²SCAN single point, 5 runs (spin-polarised): from 4.4 min (18 atoms, 637 k-points) to 9.4 min (36 atoms, 49 k-points, cell with vacuum) on 16 vCPUs (Intel Xeon), summing to 32 min.", "r²SCAN relaxation in a fixed cell, 2 runs (36 atoms, 25 k-points, spin-polarised, cell with vacuum): 3.4 min (6 steps) and 14 min (5 steps) on 16 vCPUs.", "r²SCAN relaxation in a fixed cell, out of memory (54 atoms, 24 k-points, spin-polarised, cell with vacuum): 6 s on 32 vCPUs (Intel Xeon).", "Together these used 211 vCPU-hours.", "These runs were for 4 cuts of its faces together."]}}